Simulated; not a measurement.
{"formula": "TiVSe3", "space_group": "R-3", "property": "magnetocrystalline anisotropy and orbital moments", "method": {"name": "r²SCAN with spin–orbit coupling, in the projected form, by second variation", "program": "dft", "known_error": "Our tests hardly cover such a crystal, and so don't give its error. r²SCAN has no unique form for spins that can tilt. On 60 random magnets with small cells, in the DFT code but with older PAW data and coarser k-meshes, the spin–orbit part in its multicollinear form, which we trust less, differed from the projected form's by a median of 21%, and had the other sign for 6. In the projected form, second variation came within 10% of self-consistent runs for 56 of the 58 of those that had both."}, "notes": ["The anisotropy is for 0 K, and includes the dipolar energy. We haven't tested the orbital moments against measurements.", "The remaining notes are on the crystal's structure and ground state.", "r²SCAN can choose the wrong magnetic order, or give one to a crystal that really has none."], "caution": "Some of these results are doubtful; see the notes after them.", "values": {"anisotropy_constant_MJ_per_m3": 0.03, "anisotropy_energy_meV_per_magnetic_atom": 0.019, "easy_axis": "c", "direction_is_clear_of_the_known_error": false, "orbital_moments_μB": {"spins along c": {"Ti": -0.003, "V": -0.019}, "spins along a": {"Ti": 0.001, "V": -0.017}}}, "structure": {"cell": {"a": 6.389, "c": 17.527}, "sites": [["Ti", "6c", 0, 0, 0.1685], ["V", "6c", 0, 0, 0.3366], ["Se", "18f", -0.0042, 0.3262, 0.2495]], "relaxed_in": "r²SCAN", "starting_structure": "a calculated one from the Alexandria database"}, "ground_state": {"method": "r²SCAN", "program": "dft", "energy_above_hull_meV_per_atom": 44, "magnetic_order": "antiferromagnetic"}, "notes_on_the_results": {"notes": ["In the calculated order, spins are opposed in all of the V–V pairs at 3.69 Å. The real crystal's pattern can be another.", "These values may be far off, even in sign, since it is an insulator whose V has 2 of one spin's d orbitals, and none of the other's, over 80% full.", "Spin–orbit coupling is added to the collinear state by second variation. In r²SCAN the spin moments within atomic spheres are Ti ±0.12, V ±2.13 μB. Without spin–orbit coupling, and on a rough k-mesh, the gap is about 0.3 eV.", "The easy axis comes out as c. Spins at right angles to it, along a, cost 0.0192 meV per magnetic atom more, so K = 0.0298 MJ/m³, to within about 0.0020 from the k-points and their smearing. K is less than semilocal functionals usually miss by in an insulator, so which direction is easier isn't settled.", "In meV per magnetic atom, the energy along a less that along c is made of +0.0051 from spin–orbit coupling in second variation and +0.0141 from the dipolar fields between the atoms (without a sample's shape). Half the change in each element's spin–orbit energy is Ti +0.0157, V −0.0017, Se −0.0083. That splits what two elements cause together equally between them, and would add up to the first part if second order were exact.", "Orbital moments are means over a site's atoms, projected on orthogonalised (Löwdin) atomic orbitals, in second variation, and positive where parallel to the atom's spin.", "The elements' parts nearly cancel, so second variation may be far off a self-consistent result.", "The dipolar part is summed over the spin density of the run without spin–orbit coupling. It leaves out each atom's field on itself, taking an atom to be all the points that lie nearest to it. With touching spheres as the atoms, it would be +0.0135 meV per magnetic atom, in place of +0.0141.", "In its projected form, r²SCAN sees the spin density only along the direction that is being tested, so a tilt of the spins away from that direction has no exchange field.", "The finest k-mesh has 392 points, with a smearing of 0.05 eV. The directions are compared by their free energies at that smearing. The PAW data and the cutoff, of 495 eV, are the defaults of the DFT code.", "The remaining notes are on the crystal's structure and ground state.", "Calculated moments can open a gap as narrow as this crystal's in one that is really a metal, as r²SCAN's do in TaSe₂, though a real gap may also be wider."]}, "run_times": {"this_property": ["r²SCAN single point (20 atoms, 49 k-points, spin-polarised): 21 s on 8 vCPUs (Intel Xeon).", "NumPy and SciPy, dipolar sum over the spin density: 10 s on 8 vCPUs (Intel Xeon).", "r²SCAN single point with force-theorem magnetic anisotropy, continued from the converged state, 2 runs (20 atoms, 49 k-points, spin-polarised): 1.8 min and 4.8 min (392-point k-mesh for the non-self-consistent bands) on 8 vCPUs (Intel Xeon).", "Together these used 57 vCPU-minutes."]}}